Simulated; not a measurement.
{"formula": "TlPuS2", "space_group": "R-3m", "property": "electric field gradients and quadrupole couplings", "method": {"name": "r²SCAN+rVV10", "program": "dft", "known_error": "In our tests on 74 crystals, none a known magnet or with a U, 83 quadrupole couplings lay typically 10% from the measured ones, but small ones can be far off, and in four salts with nearly degenerate d orbitals Fe's Mössbauer splittings were mostly 1.6 to 3 times too large."}, "notes": ["The gradients are for atoms at rest. Vzz is the tensor's principal value of largest size. A coupling is the size of eQVzz/h, for the isotope's tabulated quadrupole moment Q (Stone, IAEA, INDC(NDS)-0833, 2021).", "Spin–orbit coupling is left out, which can move the gradients at and beside Tl and Pu. In our tests it moved some heavy elements' by next to nothing, and Bi's in Bi₂Se₃ by over half.", "We haven't compared a gradient at Tl with measurement, so the known error doesn't cover it.", "The gradients are those of the magnetic state, whose order, uneven filling of the orbitals or slight distortion can give a site a gradient or an asymmetry that the structure's symmetry forbids. Where it makes a site's atoms differ, the largest is given. An NQR line leaves out the hyperfine field of that order, which would split it.", "The remaining notes are on the crystal's structure and ground state.", "A partly filled 5f shell has several states in r²SCAN, and a calculation can end in one that is up to 0.1 eV per atom above the lowest, with another gap and another ranking of the magnetic orders.", "r²SCAN puts the filled 5f levels of plutonium too high and the empty ones too low, so the real gap may be much wider than r²SCAN's.", "r²SCAN+rVV10 can choose the wrong magnetic order, or give one to a crystal that really has none."], "caution": "The crystal's structure or ground state is in some doubt; see the notes after the results.", "structure": {"cell": {"a": 4.114, "c": 22.06}, "sites": [["Tl", "3a", 0, 0, 0], ["Pu", "3b", 0, 0, 0.5], ["S", "6c", 0, 0, 0.2339]], "relaxed_in": "r²SCAN+rVV10", "starting_structure": "a calculated one from the Alexandria database"}, "values": {"sites": {"Tl": {"Vzz_1e21_V_per_m2": -5.73, "asymmetry": 0.03}, "Pu": {"Vzz_1e21_V_per_m2": null}, "S": {"Vzz_1e21_V_per_m2": 1.72, "asymmetry": 0.49, "Vzz_axis": "along c", "isotope": "33S", "quadrupole_coupling_size_MHz": 2.89, "highest_NQR_line_MHz": 1.5}}}, "ground_state": {"method": "r²SCAN+rVV10", "program": "dft", "energy_above_hull_meV_per_atom": 0, "magnetic_order": "antiferromagnetic", "kind_of_order_is_decided_in_this_method": false}, "notes_on_the_results": {"notes": ["In 10²¹ V/m², Vzz comes out as +17.1 (asymmetry 0.11) at Pu. That isn't given as a value, since the f shell may be partly filled, and this calculation can't be relied on for which of its orbitals are filled.", "By Löwdin's projections, S's p orbital along the axis of Vzz holds 1.50 electrons, and the two across it 1.54 each on average. These counts move charge from anions to cations, so they compare only between sites with like neighbours, and to about 0.03 electron. In our tests an imbalance of under 0.2 electron followed the gradient poorly.", "The remaining notes are on the crystal's structure and ground state.", "The ground state's moments on plutonium are the spins alone, without the orbital moments that spin–orbit coupling brings. The real moments on plutonium, and their order, may be quite different, or they may vanish.", "The magnetic order is undecided, since the lowest states are too close to rank with confidence.", "A distortion to a lower symmetry strains the crystal by up to 0.8%, which is averaged out in the structure that is given."]}, "run_times": {"this_property": ["r²SCAN+rVV10 single point with electric field gradients (8 atoms, 200 k-points, spin-polarised): 47 s on 16 vCPUs (Intel Xeon).", "r²SCAN+rVV10 single point (8 atoms, 200 k-points, spin-polarised): 50 s on 16 vCPUs (Intel Xeon).", "Together these used 26 vCPU-minutes."]}}